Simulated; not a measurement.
{"series": "N going under Al₃Sc(111)", "what_changes": "the coverage", "about": "These values are gathered from the members' own records, and the series may have further members that aren't given here. A pair of members is compared in the methods that have both. The methods disagree on it if two put it in opposite orders, each by more than any stated margin, and it's otherwise too close to tell if one is within that margin. Signs are counted likewise. A percentage is null where the mean size is within the margin. Agreement between methods doesn't show that they're right.", "quantities": [{"quantity": "the shallow state's energy over that on the face, in eV", "methods_and_checks": ["Plane-wave PAW DFT in VASP 6.6.1, with its usual datasets at 450 eV. rev-vdW-DF2 made the structures, from the proposals of the learned potential PET-MAD. RPBE, BEEF-vdW and r²SCAN+rVV10 are single points on those, with all lengths scaled to each one's own lattice. The face is an ideal one, in a small cell with no other defect, and energies are electronic unless they say otherwise. The shallow zone is the first 2 to 3 Å under the face, and the deep one the next as many. The values are for one atom going under, while any others stay on the face. Our check against measurements, mostly quoted ones, had only lone atoms in pure metals, with no halogen and only two on a lattice site. It added the interstitials' zero-point energies. For the deepest H's energy against the enthalpy of solution in the bulk, in 14 cases (H), rev-vdW-DF2 was off by a mean 0.11 eV (24% of their mean size), and by 21% in the changes between them, which met our mark. The first figure is 42% in RPBE, 52% in BEEF-vdW and 23% in r²SCAN+rVV10. For the face's state against the deepest, beside the enthalpy of segregation, in 15 cases (C, S, Si and H), rev-vdW-DF2 was off by a mean 0.29 eV (23% of their mean size), and by 56% in the changes between them, which missed our mark. The first figure is 25% in RPBE, 25% in BEEF-vdW and 30% in r²SCAN+rVV10. Those on a lattice site were off by 0.70 eV (50%) and 0.75 eV (79%), against measurements that we had marked beforehand as weak. For the barriers against measured ones, most of which are of diffusion in the bulk and were set beside the inner hop's, in 15 cases (C, H, N and O), rev-vdW-DF2 was off by a mean 0.24 eV (18% of their mean size), and by 34% in the changes between them, which missed our mark. The first figure is 17% in RPBE, 19% in BEEF-vdW and 19% in r²SCAN+rVV10."], "members": [{"member": "1.1 on each nm²", "rev-vdW-DF2": -0.12, "RPBE": 0.14, "BEEF-vdW": 0.11, "r²SCAN+rVV10": -0.03}, {"member": "4.6 on each nm²", "rev-vdW-DF2": 0.1, "RPBE": 0.16, "BEEF-vdW": 0.15, "r²SCAN+rVV10": 0.11}], "agreement": {"margin": 0.05, "all methods": {"on_each_member's_sign": {"agree": 1, "disagree": 1}, "on_each_pair's_order": {"agree": 0, "disagree": 0, "too_close_to_tell": 1}}, "RPBE against rev-vdW-DF2": {"on_each_member's_sign": {"agree": 1, "disagree": 1}, "on_each_pair's_order": {"agree": 0, "disagree": 0, "too_close_to_tell": 1}, "mean_difference": 0.16, "mean_absolute_difference_as_percent_of_the_mean_size": 145.5, "mean_absolute_difference_in_changes_between_members_as_percent_of_their_mean_size": 90.9}, "BEEF-vdW against rev-vdW-DF2": {"on_each_member's_sign": {"agree": 1, "disagree": 1}, "on_each_pair's_order": {"agree": 0, "disagree": 0, "too_close_to_tell": 1}, "mean_difference": 0.14, "mean_absolute_difference_as_percent_of_the_mean_size": 127.3, "mean_absolute_difference_in_changes_between_members_as_percent_of_their_mean_size": 81.8}, "r²SCAN+rVV10 against rev-vdW-DF2": {"on_each_member's_sign": {"agree": 1, "disagree": 0, "too_close_to_tell": 1}, "on_each_pair's_order": {"agree": 1, "disagree": 0}, "mean_difference": 0.05, "mean_absolute_difference_as_percent_of_the_mean_size": 45.5, "mean_absolute_difference_in_changes_between_members_as_percent_of_their_mean_size": 36.4}}}, {"quantity": "the deep state's energy over that on the face, in eV", "methods_and_checks": ["Plane-wave PAW DFT in VASP 6.6.1, with its usual datasets at 450 eV. rev-vdW-DF2 made the structures, from the proposals of the learned potential PET-MAD. RPBE, BEEF-vdW and r²SCAN+rVV10 are single points on those, with all lengths scaled to each one's own lattice. The face is an ideal one, in a small cell with no other defect, and energies are electronic unless they say otherwise. The shallow zone is the first 2 to 3 Å under the face, and the deep one the next as many. The values are for one atom going under, while any others stay on the face. Our check against measurements, mostly quoted ones, had only lone atoms in pure metals, with no halogen and only two on a lattice site. It added the interstitials' zero-point energies. For the deepest H's energy against the enthalpy of solution in the bulk, in 14 cases (H), rev-vdW-DF2 was off by a mean 0.11 eV (24% of their mean size), and by 21% in the changes between them, which met our mark. The first figure is 42% in RPBE, 52% in BEEF-vdW and 23% in r²SCAN+rVV10. For the face's state against the deepest, beside the enthalpy of segregation, in 15 cases (C, S, Si and H), rev-vdW-DF2 was off by a mean 0.29 eV (23% of their mean size), and by 56% in the changes between them, which missed our mark. The first figure is 25% in RPBE, 25% in BEEF-vdW and 30% in r²SCAN+rVV10. Those on a lattice site were off by 0.70 eV (50%) and 0.75 eV (79%), against measurements that we had marked beforehand as weak. For the barriers against measured ones, most of which are of diffusion in the bulk and were set beside the inner hop's, in 15 cases (C, H, N and O), rev-vdW-DF2 was off by a mean 0.24 eV (18% of their mean size), and by 34% in the changes between them, which missed our mark. The first figure is 17% in RPBE, 19% in BEEF-vdW and 19% in r²SCAN+rVV10."], "members": [{"member": "1.1 on each nm²", "rev-vdW-DF2": 0.17, "RPBE": 0.41, "BEEF-vdW": 0.41, "r²SCAN+rVV10": 0.26}, {"member": "4.6 on each nm²", "rev-vdW-DF2": 0.47, "RPBE": 0.6, "BEEF-vdW": 0.65, "r²SCAN+rVV10": 0.62}], "agreement": {"margin": 0.05, "all methods": {"on_each_member's_sign": {"agree": 2, "disagree": 0}, "on_each_pair's_order": {"agree": 1, "disagree": 0}}, "RPBE against rev-vdW-DF2": {"on_each_member's_sign": {"agree": 2, "disagree": 0}, "on_each_pair's_order": {"agree": 1, "disagree": 0}, "mean_difference": 0.185, "mean_absolute_difference_as_percent_of_the_mean_size": 57.8, "mean_absolute_difference_in_changes_between_members_as_percent_of_their_mean_size": 36.7}, "BEEF-vdW against rev-vdW-DF2": {"on_each_member's_sign": {"agree": 2, "disagree": 0}, "on_each_pair's_order": {"agree": 1, "disagree": 0}, "mean_difference": 0.21, "mean_absolute_difference_as_percent_of_the_mean_size": 65.6, "mean_absolute_difference_in_changes_between_members_as_percent_of_their_mean_size": 20.0}, "r²SCAN+rVV10 against rev-vdW-DF2": {"on_each_member's_sign": {"agree": 2, "disagree": 0}, "on_each_pair's_order": {"agree": 1, "disagree": 0}, "mean_difference": 0.12, "mean_absolute_difference_as_percent_of_the_mean_size": 37.5, "mean_absolute_difference_in_changes_between_members_as_percent_of_their_mean_size": 20.0}}}, {"quantity": "the barrier from the face to the shallow state, in eV", "methods_and_checks": ["Plane-wave PAW DFT in VASP 6.6.1, with its usual datasets at 450 eV. rev-vdW-DF2 made the structures, from the proposals of the learned potential PET-MAD. RPBE, BEEF-vdW and r²SCAN+rVV10 are single points on those, with all lengths scaled to each one's own lattice. The face is an ideal one, in a small cell with no other defect, and energies are electronic unless they say otherwise. The shallow zone is the first 2 to 3 Å under the face, and the deep one the next as many. The values are for one atom going under, while any others stay on the face. Our check against measurements, mostly quoted ones, had only lone atoms in pure metals, with no halogen and only two on a lattice site. It added the interstitials' zero-point energies. For the deepest H's energy against the enthalpy of solution in the bulk, in 14 cases (H), rev-vdW-DF2 was off by a mean 0.11 eV (24% of their mean size), and by 21% in the changes between them, which met our mark. The first figure is 42% in RPBE, 52% in BEEF-vdW and 23% in r²SCAN+rVV10. For the face's state against the deepest, beside the enthalpy of segregation, in 15 cases (C, S, Si and H), rev-vdW-DF2 was off by a mean 0.29 eV (23% of their mean size), and by 56% in the changes between them, which missed our mark. The first figure is 25% in RPBE, 25% in BEEF-vdW and 30% in r²SCAN+rVV10. Those on a lattice site were off by 0.70 eV (50%) and 0.75 eV (79%), against measurements that we had marked beforehand as weak. For the barriers against measured ones, most of which are of diffusion in the bulk and were set beside the inner hop's, in 15 cases (C, H, N and O), rev-vdW-DF2 was off by a mean 0.24 eV (18% of their mean size), and by 34% in the changes between them, which missed our mark. The first figure is 17% in RPBE, 19% in BEEF-vdW and 19% in r²SCAN+rVV10."], "members": [{"member": "1.1 on each nm²", "rev-vdW-DF2": 0.34, "RPBE": 0.5, "BEEF-vdW": 0.49, "r²SCAN+rVV10": 0.45}, {"member": "4.6 on each nm²", "rev-vdW-DF2": 0.82, "RPBE": 0.82, "BEEF-vdW": 0.85, "r²SCAN+rVV10": 0.97}], "agreement": {"margin": 0.05, "all methods": {"on_each_member's_sign": {"agree": 2, "disagree": 0}, "on_each_pair's_order": {"agree": 1, "disagree": 0}}, "RPBE against rev-vdW-DF2": {"on_each_member's_sign": {"agree": 2, "disagree": 0}, "on_each_pair's_order": {"agree": 1, "disagree": 0}, "mean_difference": 0.08, "mean_absolute_difference_as_percent_of_the_mean_size": 13.8, "mean_absolute_difference_in_changes_between_members_as_percent_of_their_mean_size": 33.3}, "BEEF-vdW against rev-vdW-DF2": {"on_each_member's_sign": {"agree": 2, "disagree": 0}, "on_each_pair's_order": {"agree": 1, "disagree": 0}, "mean_difference": 0.09, "mean_absolute_difference_as_percent_of_the_mean_size": 15.5, "mean_absolute_difference_in_changes_between_members_as_percent_of_their_mean_size": 25.0}, "r²SCAN+rVV10 against rev-vdW-DF2": {"on_each_member's_sign": {"agree": 2, "disagree": 0}, "on_each_pair's_order": {"agree": 1, "disagree": 0}, "mean_difference": 0.13, "mean_absolute_difference_as_percent_of_the_mean_size": 22.4, "mean_absolute_difference_in_changes_between_members_as_percent_of_their_mean_size": 8.3}}}, {"quantity": "the barrier from the shallow state to the deep state, in eV", "methods_and_checks": ["Plane-wave PAW DFT in VASP 6.6.1, with its usual datasets at 450 eV. rev-vdW-DF2 made the structures, from the proposals of the learned potential PET-MAD. RPBE, BEEF-vdW and r²SCAN+rVV10 are single points on those, with all lengths scaled to each one's own lattice. The face is an ideal one, in a small cell with no other defect, and energies are electronic unless they say otherwise. The shallow zone is the first 2 to 3 Å under the face, and the deep one the next as many. The values are for one atom going under, while any others stay on the face. Our check against measurements, mostly quoted ones, had only lone atoms in pure metals, with no halogen and only two on a lattice site. It added the interstitials' zero-point energies. For the deepest H's energy against the enthalpy of solution in the bulk, in 14 cases (H), rev-vdW-DF2 was off by a mean 0.11 eV (24% of their mean size), and by 21% in the changes between them, which met our mark. The first figure is 42% in RPBE, 52% in BEEF-vdW and 23% in r²SCAN+rVV10. For the face's state against the deepest, beside the enthalpy of segregation, in 15 cases (C, S, Si and H), rev-vdW-DF2 was off by a mean 0.29 eV (23% of their mean size), and by 56% in the changes between them, which missed our mark. The first figure is 25% in RPBE, 25% in BEEF-vdW and 30% in r²SCAN+rVV10. Those on a lattice site were off by 0.70 eV (50%) and 0.75 eV (79%), against measurements that we had marked beforehand as weak. For the barriers against measured ones, most of which are of diffusion in the bulk and were set beside the inner hop's, in 15 cases (C, H, N and O), rev-vdW-DF2 was off by a mean 0.24 eV (18% of their mean size), and by 34% in the changes between them, which missed our mark. The first figure is 17% in RPBE, 19% in BEEF-vdW and 19% in r²SCAN+rVV10."], "members": [{"member": "1.1 on each nm²", "rev-vdW-DF2": 1.37, "RPBE": 1.25, "BEEF-vdW": 1.33, "r²SCAN+rVV10": 1.46}, {"member": "4.6 on each nm²", "rev-vdW-DF2": 1.41, "RPBE": 1.4, "BEEF-vdW": 1.5, "r²SCAN+rVV10": 1.63}], "agreement": {"margin": 0.05, "all methods": {"on_each_member's_sign": {"agree": 2, "disagree": 0}, "on_each_pair's_order": {"agree": 0, "disagree": 0, "too_close_to_tell": 1}}, "RPBE against rev-vdW-DF2": {"on_each_member's_sign": {"agree": 2, "disagree": 0}, "on_each_pair's_order": {"agree": 0, "disagree": 0, "too_close_to_tell": 1}, "mean_difference": -0.065, "mean_absolute_difference_as_percent_of_the_mean_size": 4.7, "mean_absolute_difference_in_changes_between_members_as_percent_of_their_mean_size": null}, "BEEF-vdW against rev-vdW-DF2": {"on_each_member's_sign": {"agree": 2, "disagree": 0}, "on_each_pair's_order": {"agree": 0, "disagree": 0, "too_close_to_tell": 1}, "mean_difference": 0.025, "mean_absolute_difference_as_percent_of_the_mean_size": 4.7, "mean_absolute_difference_in_changes_between_members_as_percent_of_their_mean_size": null}, "r²SCAN+rVV10 against rev-vdW-DF2": {"on_each_member's_sign": {"agree": 2, "disagree": 0}, "on_each_pair's_order": {"agree": 0, "disagree": 0, "too_close_to_tell": 1}, "mean_difference": 0.155, "mean_absolute_difference_as_percent_of_the_mean_size": 11.2, "mean_absolute_difference_in_changes_between_members_as_percent_of_their_mean_size": null}}}]}